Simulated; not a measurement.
{"formula": "NiPt8", "space_group": "I4/mmm", "property": "phonon spectrum", "method": {"name": "harmonic phonons by finite displacements in r²SCAN", "program": "The DFT code for the forces and phonopy 4.13 for the interpolation, with our own scripts for the force constants and sums"}, "notes": ["The force constants are from frozen waves at 9 distinct wavevectors, on a superlattice that is at least 12 Å across.", "Its magnetic state has less symmetry than its space group, as has any distortion that comes with it, which can split modes, and where it makes two kinds of one named point, the softer is listed.", "The electrons are smeared by 0.15 eV, which weakens any anomaly that comes from the Fermi surface.", "The zone's boundary is listed only where a wave doubles the cell.", "The k-points can move a metal's low modes far: in our tests a denser mesh raised one by half in one metal, and made a large imaginary one real in another.", "The spectrum is that of this magnetic state, and weak moments that the real metal lacks could hide an instability.", "The dispersion's lines are in the reciprocal axes of the conventional cell, and run from Γ up to the wave that doubles the primitive cell. A point with * is interpolated, which is least sure for the lowest branches, and can make a real mode imaginary. The moments make some equivalent directions unlike. Each line is only one of those, and its indices don't say which.", "r²SCAN can invent an imaginary mode in a magnetic metal: in our test it gave a stable ferromagnet (hcp Co) a large one, in two programs.", "A negative frequency is an imaginary one.", "Wavevectors q are in the reciprocal axes of the conventional cell. After ≡ comes the shortest equivalent one.", "The values leave out spin–orbit coupling.", "The remaining notes are on the crystal's structure and ground state.", "r²SCAN can give a metal moments that are too large, or that the real one lacks, and can choose the wrong order."], "caution": "Some of these results are doubtful; see the notes after them.", "structure": {"cell": {"a": 8.294, "c": 3.903}, "sites": [["Ni", "2a", 0, 0, 0], ["Pt", "8h", 0.3374, 0.3374, 0], ["Pt", "8i", 0.3289, 0, 0]], "relaxed_in": "r²SCAN", "starting_structure": "a calculated one from the Open Quantum Materials Database"}, "values": {"has_imaginary_modes": null, "most_imaginary_frequency_cm-1": null, "most_imaginary_at": null, "highest_frequency_cm-1": null, "optical_frequencies_at_gamma_cm-1": null, "frequencies_at_zone_boundary_cm-1": null, "dispersion_cm-1": null, "density_of_states": null, "mean_frequency_cm-1": null, "zero_point_energy_meV_per_atom": null, "vibrational_entropy_J_per_K_mol_atoms": null, "isochoric_heat_capacity_J_per_K_mol_atoms": null}, "ground_state": {"method": "r²SCAN", "program": "dft", "energy_above_hull_meV_per_atom": 0, "magnetic_order": "ferromagnetic", "kind_of_order_is_decided_in_this_method": false}, "notes_on_the_results": {"notes": ["Harmonic force constants are symmetric, but those from this crystal's frozen waves depart from that by up to 4.5 eV/Å², where under 0.01 is usual. So the waves' forces are unsound, perhaps because the electrons didn't keep one state as the atoms moved, and they don't show whether the crystal would distort. None of the spectrum's numbers counts as a value.", "The imaginary modes weren't calculated again with more k-points, although too few can make one where the bands are steep.", "There are imaginary modes at 4 of the 9 wavevectors that were calculated. The lowest calculated mode is 115i cm⁻¹ at q = (1/2, 0, 1/2). It has 100% of its kinetic energy on Pt, and moves the atoms mostly perpendicular to c. Pt moves furthest.", "The sums over the modes don't count as values, since they need every mode to be real. With every imaginary mode, which is 4.7% of all, taken as a real one of the same size, the sums over the zone give a mean frequency of 126 cm⁻¹, a zero-point energy of 23.4 meV per atom, and at 298 K an entropy of 40.3 and a heat capacity of 24.1 J/(K·mol of atoms).", "The forces are those of its calculated ferromagnetic order at 0 K.", "The remaining notes are on the crystal's structure and ground state.", "A distortion to a lower symmetry strains the crystal by up to 0.4%, which is averaged out in the structure that is given.", "Spin–orbit coupling takes the ground state's density of states at the Fermi level from 1.03 to 1.39 per eV per atom. So large a change may come from a sharp peak, and is then unreliable."], "on_the_method": {"known_error": "This calculation's forces are unsound, so the errors that the method had in our tests don't apply to it."}}, "run_times": {"this_property": ["r²SCAN single point, 109 runs (spin-polarised): from 77 s (9 atoms, 672 k-points) to 72 min (36 atoms, 168 k-points) on 16 vCPUs (Intel Xeon), summing to 32 h.", "phonopy, phonon spectrum and thermal properties from given force constants (9 atoms): 2 s on 4 vCPUs (AMD EPYC).", "phonopy, phonon density of states from given force constants (9 atoms): 2 s on 4 vCPUs (AMD EPYC).", "phonopy, phonon dispersion from given force constants (9 atoms): 2 s on 4 vCPUs (AMD EPYC).", "Together these used 512 vCPU-hours."]}}